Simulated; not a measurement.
{"formula": "YAcO2Se", "space_group": "P4mm", "property": "phonon spectrum", "method": {"name": "harmonic phonons by finite displacements in r²SCAN", "program": "The DFT code for the forces and phonopy 4.13 for the interpolation, with our own scripts for the force constants and sums", "known_error": "In our tests of r²SCAN on insulators without moments, the highest optical frequency at Γ, without any longitudinal shift, was typically 1.3% from the measured one (91 crystals) and the entropy at 298 K 1.2% (62), with nine in ten within about 6 and 4%, but one soft polar mode was 30% too low."}, "notes": ["The force constants are from frozen waves at 10 distinct wavevectors, on a superlattice that is at least 16 Å across.", "The LO–TO splitting is from Born charges and ε∞ found by perturbation theory with r²SCAN.", "The optical frequencies at Γ are without the shift of the longitudinal modes.", "The sums over the modes are given whether or not the crystal survives to each temperature, and leave out anharmonicity and thermal expansion.", "An instability between the calculated wavevectors could be missed, as could a weak one to a uniform strain.", "The Debye temperature is that of a Debye spectrum with the same mean frequency, and can lie far from the usual one, which rests on the sound waves.", "The dispersion's lines are in the reciprocal axes of the conventional cell, and run from Γ up to the wave that doubles the primitive cell. A point with * is interpolated, which is least sure for the lowest branches, and can make a real mode imaginary. At ζ = 0 the longitudinal modes have their shift for that direction.", "The vibrations are calculated without spin–orbit coupling, which can shift them with such heavy atoms.", "The remaining notes are on the crystal's structure and ground state.", "The gap in r²SCAN is typically 20 to 30% too narrow, by our tests.", "With spin–orbit coupling a gap in r²SCAN is usually too narrow, so it needn't be nearer the real one than the gap without."], "structure": {"cell": {"a": 4.192, "c": 6.45}, "sites": [["Y", "1a", 0, 0, 0], ["Ac", "1b", 0.5, 0.5, 0.3406], ["O", "2c", 0.5, 0, 0.1194], ["Se", "1a", 0, 0, 0.5661]], "relaxed_in": "r²SCAN", "starting_structure": "a calculated one from the Alexandria database"}, "values": {"has_imaginary_modes": false, "highest_frequency_cm-1": 608, "optical_frequencies_at_gamma_cm-1": [105, 105, 133, 133, 151, 215, 295, 306, 306, 410, 454, 454], "highest_longitudinal_frequency_at_gamma_cm-1": 515, "frequencies_at_zone_boundary_cm-1": {"Z": [20, 20, 83, 102, 102, 131, 135, 135, 239, 299, 305, 305, 453, 453, 494], "R": [65, 76, 87, 93, 122, 138, 148, 217, 223, 312, 338, 343, 413, 430, 540], "X": [75, 87, 93, 105, 125, 137, 141, 208, 220, 315, 329, 338, 411, 432, 557], "M": [93, 100, 100, 128, 128, 133, 200, 225, 241, 241, 284, 284, 403, 472, 608], "A": [95, 102, 103, 103, 121, 121, 224, 225, 243, 243, 282, 282, 403, 470, 592]}, "dispersion_cm-1": {"(ζ, 0, 0)": {"ζ = 0": [0, 0, 0, 105, 116, 133, 140, 151, 215, 295, 306, 399, 410, 454, 515], "ζ = 1/8*": [12, 30, 48, 105, 124, 133, 144, 154, 214, 295, 310, 389, 410, 452, 525], "ζ = 1/4*": [36, 55, 86, 104, 131, 134, 139, 178, 213, 297, 321, 366, 411, 444, 543], "ζ = 3/8*": [62, 75, 100, 105, 126, 136, 139, 202, 215, 305, 332, 344, 411, 436, 554], "ζ = 1/2": [75, 87, 93, 105, 125, 137, 141, 208, 220, 315, 329, 338, 411, 432, 557]}, "(ζ, ζ, 0)": {"ζ = 0": [0, 0, 0, 105, 116, 133, 140, 151, 215, 295, 306, 399, 410, 454, 515], "ζ = 1/8*": [21, 39, 66, 109, 127, 138, 148, 153, 214, 292, 305, 381, 416, 445, 538], "ζ = 1/4": [58, 72, 101, 118, 121, 132, 180, 181, 216, 276, 300, 342, 427, 437, 576], "ζ = 3/8*": [85, 93, 106, 117, 125, 134, 197, 212, 232, 259, 284, 303, 410, 461, 600], "ζ = 1/2": [93, 100, 100, 128, 128, 133, 200, 225, 241, 241, 284, 284, 403, 472, 608]}, "(0, 0, ζ)": {"ζ = 0": [0, 0, 0, 105, 105, 133, 133, 165, 235, 295, 306, 306, 454, 454, 494], "ζ = 1/8*": [9, 9, 28, 104, 104, 133, 133, 160, 236, 295, 306, 306, 454, 454, 494], "ζ = 1/4*": [16, 16, 54, 103, 103, 134, 134, 149, 238, 297, 306, 306, 454, 454, 494], "ζ = 3/8*": [19, 19, 74, 102, 102, 134, 134, 137, 239, 298, 305, 305, 453, 453, 494], "ζ = 1/2": [20, 20, 83, 102, 102, 131, 135, 135, 239, 299, 305, 305, 453, 453, 494]}}, "density_of_states": {"bin_width_cm-1": 40, "percent_of_modes": [1, 9, 19, 15, 5, 11, 2, 12, 4, 2, 10, 4, 1, 3, 3, 0]}, "mean_frequency_cm-1": 235, "mean_frequency_by_element_cm-1": {"Y": 192, "Ac": 102, "O": 378, "Se": 124}, "debye_temperature_of_the_mean_frequency_K": 451, "widest_gap_cm-1": 21, "branch_groups": [{"branches": 14, "range_cm-1": [0, 472], "kinetic_energy_percent": {"O": 36, "Ac": 21, "Se": 21, "Y": 21}}, {"branches": 1, "range_cm-1": [493, 608], "kinetic_energy_percent": {"O": 95}}], "zero_point_energy_meV_per_atom": 43.7, "vibrational_free_energy_meV_per_atom": {"50 K": 43, "100 K": 40, "200 K": 24, "298 K": -2, "600 K": -120, "1000 K": -335}, "vibrational_entropy_J_per_K_mol_atoms": {"50 K": 3.2, "100 K": 9.6, "200 K": 20.7, "298 K": 28.9, "600 K": 45.1, "1000 K": 57.6}, "isochoric_heat_capacity_J_per_K_mol_atoms": {"50 K": 6.1, "100 K": 12.6, "200 K": 19.2, "298 K": 21.8, "600 K": 24.1, "1000 K": 24.6}, "isochoric_specific_heat_at_298_K_J_per_g_K": 0.256, "mean_on_site_force_constant_N_per_m": {"Y": 230, "Ac": 176, "O": 146, "Se": 81}, "rms_displacement_along_one_axis_at_298_K_Å": {"Y": 0.078, "Ac": 0.08, "O": 0.09, "Se": 0.099}, "rms_displacement_along_one_axis_at_0_K_Å": {"Y": 0.036, "Ac": 0.03, "O": 0.057, "Se": 0.044}, "rms_displacement_by_axis_at_298_K_Å": {"Y": {"c": 0.088, "perpendicular to c": 0.072}, "Ac": {"c": 0.092, "perpendicular to c": 0.074}, "O": {"c": 0.105, "perpendicular to c": 0.082}, "Se": {"c": 0.095, "perpendicular to c": 0.101}}}, "ground_state": {"method": "r²SCAN", "program": "dft", "energy_above_hull_meV_per_atom": 18, "magnetic_order": "none"}, "notes_on_the_results": {"notes": ["The zone's boundary is listed only where a wave doubles the cell. The softest mode there has 56% of its kinetic energy on Ac, 18% on Se and 18% on Y, and moves the atoms mostly perpendicular to c."]}, "run_times": {"this_property": ["r²SCAN single point, 57 runs: from 16 s (5 atoms, 128 k-points) to 3.2 min (20 atoms, 32 k-points) on 4 vCPUs (Intel Xeon), summing to 97 min.", "r²SCAN DFPT permittivity and Born charges with their ground state (5 atoms, 96 k-points, 384-point k-mesh for the field's response in a reduced basis, 800-point k-mesh for the sum of the electric susceptibility): 2.1 min on 4 vCPUs (Intel Xeon).", "phonopy, phonon spectrum and thermal properties from given force constants (5 atoms): 2 s on 4 vCPUs (AMD EPYC).", "phonopy, phonon density of states from given force constants (5 atoms): 2 s on 4 vCPUs (AMD EPYC).", "phonopy, phonon dispersion from given force constants (5 atoms): 2 s on 4 vCPUs (AMD EPYC).", "Together these used 6.6 vCPU-hours."]}}